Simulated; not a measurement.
{"film": "amorphous In–Si–Zn oxide (In:Si:Zn = 3:1:2)", "defect": "one added H", "series": "Added H atoms in amorphous In–Si–Zn oxide (In:Si:Zn = 3:1:2), from site to site", "method": "Plane-wave PAW DFT in our DFT code, at the one k-point (¼, ¼, ¼) and at the film's own fixed lattice. r²SCAN found the structures, with the middle of a smooth cutoff at 330 eV in the searches and then at 540 eV. HSE06, DD-PBE0 and HISS are single points at those structures, at 510 eV. DD-PBE0 has 1/ε∞ = 0.282 of exact exchange, by the film's calculated ε∞, and HISS is a double range-separated hybrid. An even number of electrons was relaxed without spin, and then tested for a lower magnetic state in r²SCAN, but in the hybrids only at saddles with a narrow gap. \"HSE06, relaxed\" is no single point, but has each structure converged again in HSE06. At each charge DFT relaxed starting structures about the site, and for a full shell that stayed there a learned potential proposed more. The lowest form at the site was taken, which needn't be the lowest in the cell. Where hops were searched, it then settled, step by step, into any lower minimum that it reaches with its electrons kept, either over less than 0.2 eV or, if that minimum is no hop away, by a way no higher than its lowest hop. Values are for the settled form unless they say otherwise. H was searched throughout one sphere, of radius 3.5 Å about an O, so its forms lie at different places. At +1 it's a hydroxyl. At −1 it was searched as H⁻ on metal, and separately as a hydroxyl beside two electrons that metals trap within 4.2 Å of the H, and a level takes the lower of those in each method unless it says otherwise. That second search mostly began by drawing two metals together as the O between them made way, or by making room for a lone pair on any Sn, Sb or Ge. It had no learned potential, hops or settling, so how fast its form arises is unknown, and charge 0 wasn't started from it. A formation energy has the Fermi level at the conduction edge, counts O from ½O₂ and H from ½H₂ at rest, and has Kumagai and Oba's correction for a charge's images. A level (q/q′) is the Fermi level at which those charges tie. Levels are counted from the same method's conduction edge in the perfect cell, with its atoms at rest, so a negative one is in the gap and a positive one in the band. That edge is at Γ, from a 2×2×2 mesh. Electrons that spread over more than a quarter of the atoms are the band's, and give no value. Atoms' shares and charges, lengths and harmonic wavenumbers are r²SCAN's. A free energy adds the ideal gas and three modes for each atom that comes or goes, and no other change in the film's vibrations or edges. To see whether the glass itself had relaxed, each full shell's form was undone, with any missing O put back in the best of up to 25 holes. A form one hop away wasn't, and may include such a gain. It's the end of one of the lowest few hops, and others may end lower. A metal counts as bonded to O and to H within 2.65 and 2.45 Å for In, 2.15 and 1.95 Å for Si and 2.5 and 2.25 Å for Zn. A bond to O is broken or made if it passes that by 0.15 Å on both sides. Coordinates are in Å from the O, the vacant site, the H or the middle of two H.", "film's_making": "The film is modelled by 6 cubic and periodic cells of 145 atoms, with no surface and no hydrogen of their own. They're fully oxidised (In at +3, Si at +4, Zn at +2), so no cation dopes them, and they have no carriers. A learned potential cooled each from a melt, at 30 K/ps from 1,900 to 700 K, at no pressure. Its cations began mixed at random, and cells so small can't show whether they would separate. r²SCAN relaxed the cells to zero pressure, though a cube keeps a shear stress, mostly of 1 to 2 GPa, and aged them: it put a vacancy (neutral, and +2) or a proton at each O, or a hydride beside each metal atom, relaxed, undid that and relaxed again, and kept forms that were over 0.04 eV lower with no O–O or metal–metal bond. A wider search can still find lower ones. A sputtered or ALD film isn't made so, and its structure may differ.", "known_errors": "A random sample of defects was repeated, across some tens of amorphous oxides of In or Sn with various other cations. At the same structures, 34 r²SCAN levels differed in VASP by 0.03 eV, and 70 formation energies by 0.05 (root mean squares; 2 and 4% of the gap). From each method's conduction edge, 136 levels lay on average 0.53 eV higher in r²SCAN than in the RPA with G₀W₀'s edge, and 0.38 higher in HSE06 (20 and 14% of G₀W₀'s gap). DD-PBE0's and HISS's differed from the RPA's by 2 and 4% of it (root mean squares), though their gaps are 19 and 23% wider. None of those was a one-electron level, or that of a hydroxyl's own search. At 16 sites in ten oxides with other cations than In, Ga and Zn, about 50% more starts were added to r²SCAN's search for a hydroxyl at −1. Fourteen kept their energy within 0.05 eV. One came out 0.09 eV higher, and one 0.74 lower, which lowers its level by about a third of r²SCAN's gap. The following tests are of the same methods in amorphous In–Ga–Zn oxides. At 34 sites r²SCAN's search was repeated with twice the effort and another seed. Of their 60 forms, 49 kept their energy within 0.05 eV. Seven came out lower, by up to 0.4 eV (about 30% of r²SCAN's gap), and four higher, by up to 0.75. Forms in five compositions were relaxed again in cells eight times as large, in r²SCAN at the lower cutoff and with no new search. Some bare vacancies then gave their electrons to the band, and fell by 0.4 to 1.5 eV (30% of r²SCAN's gap or more), so the small cell can hold forms that a film wouldn't. They were all three neutral ones whose filled level lay within 0.3 eV of the conduction edge, three of 13 from there to 0.7, and seven of nine at +1 within 0.6, but none of 13 deeper forms. With electrons kept at the defect, 39 levels moved by 0.05 eV (root mean square; 4% of that gap), and 81 formation energies by 0.06, but 20 others, in which more than five atoms move over 0.5 Å, by 0.18 (15%). Those tests were made before the hydroxyl was searched at −1. With about twice the starts its energy stayed within 0.05 eV at 17 of 24 sites, fell at six, by up to 0.3 eV (about 25% of r²SCAN's gap), and rose at one, by 0.4. A site then also starts from the whole cell's other minima, which lowered about one in eight, by a median of 0.3 eV and up to 1.2. Others may be missed by as much. In cells eight times as large, 20 forms with two electrons trapped beside one H were relaxed again too. Five of the nine whose filled level lay over r²SCAN's conduction edge or within 0.3 eV of it gave them to the band, but none of 11 deeper ones. With their electrons kept, their levels moved by 0.05 eV (root mean square; 3% of r²SCAN's gap). With the hydroxyl, 13 r²SCAN levels differed in VASP by 0.02 eV (2% of the gap), and 11 lay on average 0.57 eV over the RPA's, HSE06's 0.36 over, DD-PBE0's 0.04 under and HISS's 0.06 over (19, 12, 1 and 2% of G₀W₀'s gap). The correction for images puts its whole charge at the H, which by a model of two point charges lowers its level by about 0.02 eV.", "lab_check": "Nothing that this method gives for defects in this film has been checked against measurements. Against six measured amorphous oxides with Sn or Mg, HSE06's gaps were on average 31% too narrow, and HISS's and DD-PBE0's 12 and 15% off (root mean squares). What follows is of the same method in oxides of In, Ga and Zn alone. We found no measured thermodynamic level or formation energy of this defect in an amorphous film, so those and their trends with composition are unchecked. r²SCAN and HSE06 make H a shallow donor in crystalline ZnO, In₂O₃ and β-Ga₂O₃, as H or muonium is observed to be, while DD-PBE0 and HISS put its (+1/−1) level 0.3 eV under β-Ga₂O₃'s conduction edge. In dense amorphous InGaZnO₄ each method makes the lowest H⁺ stabler than the lowest H⁻ up to the conduction edge, in all eight cells, and in HSE06 no neutral atom was stable at any of 58 sites, as measured carriers and muons imply. A hydroxyl beside two trapped electrons, which was searched after that check, is stabler than the cell's lowest H⁺ at the edge in one of them in DD-PBE0 and HISS, and in none in r²SCAN or HSE06. With no bar set, H⁻'s filled level there (at the 50 or so sites where it stood out from the valence band) was on average 27% shallower in HSE06 than a measured state that grows with H but may be OH's, and 3 to 6% deeper in HISS and DD-PBE0. Five of hydrogen's harmonic wavenumbers in crystalline ZnO and In₂O₃ were 5.3% from measured ones in r²SCAN (root mean square, with the stretches' anharmonicity taken out), which just misses our bar of 5%. HSE06's gap of amorphous InGaZnO₄ is 21% under measured ones, and DD-PBE0's and HISS's are 8 to 9% over.", "cell": {"atoms": "In30 Si10 Zn20 O85", "side_Å": 12.18, "film's_density_g/cm³": 5.81}, "site": "cell 1, site 92, an O that was chosen at random, apart from its cell's others", "cell's_gap_eV": {"r²SCAN": 1.55, "HSE06": 2.65, "DD-PBE0": 3.65, "HISS": 3.57, "HSE06, relaxed": 2.72}, "calculated_static_permittivity_in_the_correction": 13.3, "charges": [{"charge": "+1", "starting_structures": "58, of which 7 went to another place or bonding", "hydrogen_is": "a hydroxyl", "hydrogen": [{"nearest_O_Å": 0.978, "next_O_Å": 1.79, "between_those_O_Å": 2.74, "nearest_O's_metals": "In at 2.10 Å (5 O), In at 2.36 Å (5 O), In at 2.40 Å (6 O)", "Bader_charge_e": 0.63}], "from_the_chosen_site_Å": 3.42, "film's_change": {"furthest_move": "Zn by 0.67 Å", "move_over_0.5_Å": "2 Zn and 1 O", "bonds_broken": "4 Zn–O", "bonds_made": "3 Zn–O"}, "atoms_within_3.5_Å_xyz": "H 0.00 0.00 0.00; O -0.69 0.68 -0.13; O 1.58 -0.85 0.00; In -2.67 -0.01 0.08; Si 2.72 0.39 -0.06; O -0.63 -2.23 1.47; O 2.16 1.58 0.85; In 0.27 2.76 0.58; Zn 1.24 -1.59 2.07; Si 1.69 -2.04 -1.19; In -0.73 1.67 -2.27; O 1.05 0.02 2.93; O 1.17 -1.35 -2.60; O 0.79 2.75 -1.42; O 0.66 -3.20 -0.81; O -1.51 -1.63 -2.55", "H's_wavenumbers_cm⁻¹": [3484, 985, 803], "formation_energy_eV": {"r²SCAN": -0.79, "HSE06": -0.66, "DD-PBE0": -0.25, "HISS": -0.37, "HSE06, relaxed": -0.64}, "of_which_the_images'_correction_in_r²SCAN_eV": 0.12}, {"charge": "0", "searched_without": "any start from the hydroxyl beside trapped electrons, which with one electron may be a form too, and the lowest", "starting_structures": "2, of which 1 trapped their charge elsewhere in the film and 1 gave electrons to the conduction band", "no_form": "r²SCAN found none here, and the hybrids weren't tried."}, {"charge": "−1", "searched_as": "H⁻ on metal", "starting_structures": "45, of which 13 went to another place or bonding and 8 gave electrons to the conduction band", "hydrogen_is": "H on metal", "hydrogen": [{"nearest_O_Å": 2.374, "its_metals": "In at 1.84 Å (4 O), In at 1.88 Å (5 O)", "Bader_charge_e": -0.41}], "from_the_chosen_site_Å": 2.64, "film's_change": {"furthest_move": "O by 1.85 Å", "move_over_0.5_Å": "5 O, 3 Zn and 1 Si", "bonds_broken": "2 In–O, 1 Si–O and 5 Zn–O", "bonds_made": "1 Si–O and 5 Zn–O"}, "atoms_within_3.5_Å_xyz": "H 0.00 0.00 0.00; In 0.86 -1.62 0.18; In -1.64 0.04 0.92; O -0.82 1.03 -1.98; O -1.38 -2.12 0.64; O 2.42 -0.39 0.94; O 1.35 -0.60 -2.29; O -0.30 0.33 2.74; O -1.63 2.22 1.01; Si 0.58 0.72 -2.84; Si -2.17 0.05 -2.21; O -3.01 0.20 -0.84; Zn -1.07 2.88 -0.66; O -1.60 -1.46 -2.45; O 1.23 2.85 1.19; O 0.88 -2.44 2.17", "H's_wavenumbers_cm⁻¹": [1485, 1231, 666], "highest_filled_Kohn–Sham_level_with_over_8%_on_H,_where_near_or_over_the_valence_edge_eV": {"HSE06": -2.41, "DD-PBE0": -3.4, "HISS": -3.28, "HSE06, relaxed": -2.45}, "formation_energy_eV": {"r²SCAN": 1.31, "HSE06": 1.2, "DD-PBE0": 0.76, "HISS": 0.84, "HSE06, relaxed": 1.16}, "of_which_the_images'_correction_in_r²SCAN_eV": 0.1, "a_lower_form_one_hop_away": {"hop": "from H on metal to a hydroxyl", "barrier_in_r²SCAN_eV": 1.15, "formation_energy_eV": {"r²SCAN": 1.12, "HSE06": 0.94, "DD-PBE0": 0.53, "HISS": 0.69}}}, {"charge": "−1", "searched_as": "a hydroxyl beside two trapped electrons", "starting_structures": "100, of which 63 gave electrons to the conduction band, 7 went to another place or bonding and 2 trapped their charge elsewhere in the film", "hydrogen_is": "a hydroxyl", "hydrogen": [{"nearest_O_Å": 0.969, "next_O_Å": 2.49, "between_those_O_Å": 2.94, "nearest_O's_metals": "Zn at 2.01 Å (4 O), In at 2.27 Å (6 O), In at 2.61 Å (6 O)", "Bader_charge_e": 0.56}], "trapped_electrons": {"of_the_highest_filled_level": "In with 4 O has 17% (and gains 0.52 e), In with 5 O has 14% (and gains 0.47 e)", "closest_of_those_metals": "In–In at 2.81 Å, against 3.14 in the perfect film"}, "from_the_chosen_site_Å": 2.91, "film's_change": {"furthest_move": "O by 1.91 Å", "move_over_0.5_Å": "5 O, 4 Zn, 1 Si and 2 In", "bonds_broken": "4 In–O, 1 Si–O and 5 Zn–O", "bonds_made": "3 In–O, 1 Si–O and 5 Zn–O"}, "atoms_within_3.5_Å_xyz": "H 0.00 0.00 0.00; O 0.48 0.65 0.53; O -2.43 0.25 0.49; Zn 0.76 2.30 -0.60; In 2.54 -0.29 0.75; Zn -2.20 1.31 -1.02; In -1.01 0.25 2.62; O 1.54 -2.40 0.23; O -1.26 -1.76 2.15; In -2.41 -1.93 0.12; O -0.85 2.42 -1.78; O -1.66 -1.08 -2.69; O 1.90 -0.99 2.61; O 3.15 -0.61 -1.18; O 0.67 -0.01 -3.38", "H's_wavenumbers_cm⁻¹": [3686, 817, 695], "trapped_electrons'_Kohn–Sham_level_eV": {"r²SCAN": 0.17, "HSE06": -0.24, "DD-PBE0": -1.07, "HISS": -0.58, "HSE06, relaxed": -0.72}, "formation_energy_eV": {"r²SCAN": 1.28, "HSE06": 1.16, "DD-PBE0": 0.77, "HISS": 0.96, "HSE06, relaxed": 1.0}, "of_which_the_images'_correction_in_r²SCAN_eV": 0.13, "relaxed_at_+1,_in_r²SCAN_at_the_lower_cutoff": {"over_the_form_given_at_+1_eV": 1.09, "film's_furthest_atom_from_its_first_place_Å": 1.82}}], "level_(+1/−1)_from_the_conduction_edge_eV": {"r²SCAN": 1.04, "HSE06": 0.91, "DD-PBE0": 0.51, "HISS": 0.61, "HSE06, relaxed": 0.82}, "that_level_with_each_form_at_−1_eV": {"searched as H⁻ on metal": {"r²SCAN": 1.05, "HSE06": 0.93, "DD-PBE0": 0.51, "HISS": 0.61, "HSE06, relaxed": 0.9}, "searched as a hydroxyl beside two trapped electrons": {"r²SCAN": 1.04, "HSE06": 0.91, "DD-PBE0": 0.51, "HISS": 0.67, "HSE06, relaxed": 0.82}}, "that_level_with_the_lower_forms_one_hop_away_eV": {"r²SCAN": 0.95, "HSE06": 0.8, "DD-PBE0": 0.39, "HISS": 0.53}, "stable_charge_at_the_conduction_edge,_before_any_hop": {"r²SCAN": "+1", "HSE06": "+1", "DD-PBE0": "+1", "HISS": "+1", "HSE06, relaxed": "+1"}, "those_methods_agree_on_it": true, "notes": ["In the first form at −1, the film doesn't go back once the defect is undone, but in r²SCAN stays 0.82 eV over where it began.", "In the second form at −1, in r²SCAN and HSE06, the highest filled level lies over the conduction edge or within 0.3 eV of it, so in a larger cell the band may take its electrons.", "In the second form at −1, the film doesn't go back once the defect is undone, but in r²SCAN stays 0.82 eV over where it began."], "note_on_the_runs": "A run of rough relaxations has up to four, with the time of all and the steps of the longest.", "run_times": ["rough r²SCAN relaxations of a search, in our DFT code, 59 runs (145 to 146 atoms): 58 to 1,996 s each on 4 vCPUs (AMD EPYC, Intel Xeon).", "relaxations with a learned potential, and not DFT, 2 runs (146 atoms): 5 s each on one shared H100.", "r²SCAN relaxation and single point, in our DFT code, 7 runs (145 to 146 atoms): 100 to 348 s each on 8 vCPUs (AMD EPYC, Intel Xeon).", "single points in HSE06, DD-PBE0, HISS, with the search for lower states, in our DFT code, 3 runs (146 atoms): 529 to 947 s each on 16 vCPUs (AMD EPYC).", "HSE06 relaxation and single point, in our DFT code, 3 runs (146 atoms): 291 to 429 s each on 16 vCPUs (AMD EPYC).", "r²SCAN force constants by finite differences, in our DFT code, 3 runs (146 atoms): 117 to 238 s each on 8 vCPUs (AMD EPYC).", "the molecule H₂ in each method, in our DFT code (2 atoms): 59 s on one H200.", "single points in HSE06, DD-PBE0, HISS, with the search for lower states, in our DFT code (145 atoms): 47 s on one H100.", "HSE06 relaxation and single point, in our DFT code (145 atoms): 20 s on one H100.", "single points in r²SCAN, HSE06, DD-PBE0, HISS, with the search for lower states, in our DFT code (145 atoms): 98 s on one H100.", "single points in HSE06, with the search for lower states, in our DFT code (145 atoms): 28 s on one H100."]}